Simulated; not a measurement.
{"series": "HCl splitting across the bonds of fluorosilicate glass (SiOF) with 7% F", "what_changes": "the bond", "about": "These values are gathered from the members' own records, and the series may have further members that aren't given here. A pair of members is compared in the methods that have both. The methods disagree on it if two put it in opposite orders, each by more than any stated margin, and it's otherwise too close to tell if one is within that margin. Signs are counted likewise. A percentage is null where the mean size is within the margin. Agreement between methods doesn't show that they're right.", "quantities": [{"quantity": "the lowest top over the free gas, in eV", "methods_and_checks": ["Plane-wave PAW DFT in VASP 6.6.1, at Γ, in periodic amorphous cells with no surface, which a learned potential quenched or annealed and DFT relaxed. The learned potential PET-MAD searched the bonds, and r²SCAN+rVV10 repeated a few. The other methods are single points at its structures. A molecule H–Y splits across a bond M–X, to give M–Y and X–H. It reacts, with no second one to help it, and energies have no zero-point term. A top is a path's highest saddle, and its barrier counts from the lowest minimum found before it, inside the film. A lowest value is among the few bonds that DFT repeated, and a typical one is a mean over about three near the potential's median. Energies over the free gas include the strain of making room in a cell of fixed volume, which a surface would spare, and which can outweigh the bonds' own energies in a dense film or for a large molecule. At a metal, Y usually ends among several cations, of which M is only one and needn't be the nearest, so a film's different bonds can give much the same products. In a silicate X may have no second Si, so that the reaction there cuts no bridge between two Si. These reactions missed our thin check against measurements: the lowest energies of reaction were about 1.1 eV (530%) too low, the measured ones lay between our lowest and typical ones, and one of three orders was wrong. In small molecules all four functionals put such tops about 0.2 eV (15%) under CCSD(T)'s, so their agreement doesn't bound the error. A typical value is also unsure by about 0.2 eV (11 to 27%), from the choice of bonds. In films with a metal, a harder search moved values by up to 0.4 eV (about half their size), and a large molecule's typical ones by far more."], "members": [{"member": "Si–F", "r²SCAN+rVV10": 1.38, "r²SCAN": 1.67, "rev-vdW-DF2": 1.34, "PBE0-D3(BJ)": 1.51}, {"member": "Si–O", "r²SCAN+rVV10": 0.82, "r²SCAN": 1.11, "rev-vdW-DF2": 0.83, "PBE0-D3(BJ)": 0.88}], "agreement": {"margin": 0.1, "all methods": {"on_each_member's_sign": {"agree": 2, "disagree": 0}, "on_each_pair's_order": {"agree": 1, "disagree": 0}}, "r²SCAN against r²SCAN+rVV10": {"on_each_member's_sign": {"agree": 2, "disagree": 0}, "on_each_pair's_order": {"agree": 1, "disagree": 0}, "mean_difference": 0.29, "mean_absolute_difference_as_percent_of_the_mean_size": 26.4, "mean_absolute_difference_in_changes_between_members_as_percent_of_their_mean_size": 0.0}, "rev-vdW-DF2 against r²SCAN+rVV10": {"on_each_member's_sign": {"agree": 2, "disagree": 0}, "on_each_pair's_order": {"agree": 1, "disagree": 0}, "mean_difference": -0.015, "mean_absolute_difference_as_percent_of_the_mean_size": 2.3, "mean_absolute_difference_in_changes_between_members_as_percent_of_their_mean_size": 8.9}, "PBE0-D3(BJ) against r²SCAN+rVV10": {"on_each_member's_sign": {"agree": 2, "disagree": 0}, "on_each_pair's_order": {"agree": 1, "disagree": 0}, "mean_difference": 0.095, "mean_absolute_difference_as_percent_of_the_mean_size": 8.6, "mean_absolute_difference_in_changes_between_members_as_percent_of_their_mean_size": 12.5}}}, {"quantity": "the barrier at the bond with the lowest top, in eV", "methods_and_checks": ["Plane-wave PAW DFT in VASP 6.6.1, at Γ, in periodic amorphous cells with no surface, which a learned potential quenched or annealed and DFT relaxed. The learned potential PET-MAD searched the bonds, and r²SCAN+rVV10 repeated a few. The other methods are single points at its structures. A molecule H–Y splits across a bond M–X, to give M–Y and X–H. It reacts, with no second one to help it, and energies have no zero-point term. A top is a path's highest saddle, and its barrier counts from the lowest minimum found before it, inside the film. A lowest value is among the few bonds that DFT repeated, and a typical one is a mean over about three near the potential's median. Energies over the free gas include the strain of making room in a cell of fixed volume, which a surface would spare, and which can outweigh the bonds' own energies in a dense film or for a large molecule. At a metal, Y usually ends among several cations, of which M is only one and needn't be the nearest, so a film's different bonds can give much the same products. In a silicate X may have no second Si, so that the reaction there cuts no bridge between two Si. These reactions missed our thin check against measurements: the lowest energies of reaction were about 1.1 eV (530%) too low, the measured ones lay between our lowest and typical ones, and one of three orders was wrong. In small molecules all four functionals put such tops about 0.2 eV (15%) under CCSD(T)'s, so their agreement doesn't bound the error. A typical value is also unsure by about 0.2 eV (11 to 27%), from the choice of bonds. In films with a metal, a harder search moved values by up to 0.4 eV (about half their size), and a large molecule's typical ones by far more."], "members": [{"member": "Si–F", "r²SCAN+rVV10": 1.65, "r²SCAN": 1.65, "rev-vdW-DF2": 1.54, "PBE0-D3(BJ)": 1.7}, {"member": "Si–O", "r²SCAN+rVV10": 1.3, "r²SCAN": 1.33, "rev-vdW-DF2": 1.26, "PBE0-D3(BJ)": 1.33}], "agreement": {"margin": 0.1, "all methods": {"on_each_member's_sign": {"agree": 2, "disagree": 0}, "on_each_pair's_order": {"agree": 1, "disagree": 0}}, "r²SCAN against r²SCAN+rVV10": {"on_each_member's_sign": {"agree": 2, "disagree": 0}, "on_each_pair's_order": {"agree": 1, "disagree": 0}, "mean_difference": 0.015, "mean_absolute_difference_as_percent_of_the_mean_size": 1.0, "mean_absolute_difference_in_changes_between_members_as_percent_of_their_mean_size": 8.6}, "rev-vdW-DF2 against r²SCAN+rVV10": {"on_each_member's_sign": {"agree": 2, "disagree": 0}, "on_each_pair's_order": {"agree": 1, "disagree": 0}, "mean_difference": -0.075, "mean_absolute_difference_as_percent_of_the_mean_size": 5.1, "mean_absolute_difference_in_changes_between_members_as_percent_of_their_mean_size": 20.0}, "PBE0-D3(BJ) against r²SCAN+rVV10": {"on_each_member's_sign": {"agree": 2, "disagree": 0}, "on_each_pair's_order": {"agree": 1, "disagree": 0}, "mean_difference": 0.04, "mean_absolute_difference_as_percent_of_the_mean_size": 2.7, "mean_absolute_difference_in_changes_between_members_as_percent_of_their_mean_size": 5.7}}}, {"quantity": "the lowest energy of reaction, in eV", "methods_and_checks": ["Plane-wave PAW DFT in VASP 6.6.1, at Γ, in periodic amorphous cells with no surface, which a learned potential quenched or annealed and DFT relaxed. The learned potential PET-MAD searched the bonds, and r²SCAN+rVV10 repeated a few. The other methods are single points at its structures. A molecule H–Y splits across a bond M–X, to give M–Y and X–H. It reacts, with no second one to help it, and energies have no zero-point term. A top is a path's highest saddle, and its barrier counts from the lowest minimum found before it, inside the film. A lowest value is among the few bonds that DFT repeated, and a typical one is a mean over about three near the potential's median. Energies over the free gas include the strain of making room in a cell of fixed volume, which a surface would spare, and which can outweigh the bonds' own energies in a dense film or for a large molecule. At a metal, Y usually ends among several cations, of which M is only one and needn't be the nearest, so a film's different bonds can give much the same products. In a silicate X may have no second Si, so that the reaction there cuts no bridge between two Si. These reactions missed our thin check against measurements: the lowest energies of reaction were about 1.1 eV (530%) too low, the measured ones lay between our lowest and typical ones, and one of three orders was wrong. In small molecules all four functionals put such tops about 0.2 eV (15%) under CCSD(T)'s, so their agreement doesn't bound the error. A typical value is also unsure by about 0.2 eV (11 to 27%), from the choice of bonds. In films with a metal, a harder search moved values by up to 0.4 eV (about half their size), and a large molecule's typical ones by far more."], "members": [{"member": "Si–F", "r²SCAN+rVV10": 0.46, "r²SCAN": 0.56, "rev-vdW-DF2": 0.37, "PBE0-D3(BJ)": 0.35}, {"member": "Si–O", "r²SCAN+rVV10": -0.24, "r²SCAN": -0.02, "rev-vdW-DF2": -0.22, "PBE0-D3(BJ)": -0.22}], "agreement": {"margin": 0.1, "all methods": {"on_each_member's_sign": {"agree": 1, "disagree": 0, "too_close_to_tell": 1}, "on_each_pair's_order": {"agree": 1, "disagree": 0}}, "r²SCAN against r²SCAN+rVV10": {"on_each_member's_sign": {"agree": 1, "disagree": 0, "too_close_to_tell": 1}, "on_each_pair's_order": {"agree": 1, "disagree": 0}, "mean_difference": 0.16, "mean_absolute_difference_as_percent_of_the_mean_size": 45.7, "mean_absolute_difference_in_changes_between_members_as_percent_of_their_mean_size": 17.1}, "rev-vdW-DF2 against r²SCAN+rVV10": {"on_each_member's_sign": {"agree": 2, "disagree": 0}, "on_each_pair's_order": {"agree": 1, "disagree": 0}, "mean_difference": -0.035, "mean_absolute_difference_as_percent_of_the_mean_size": 15.7, "mean_absolute_difference_in_changes_between_members_as_percent_of_their_mean_size": 15.7}, "PBE0-D3(BJ) against r²SCAN+rVV10": {"on_each_member's_sign": {"agree": 2, "disagree": 0}, "on_each_pair's_order": {"agree": 1, "disagree": 0}, "mean_difference": -0.045, "mean_absolute_difference_as_percent_of_the_mean_size": 18.6, "mean_absolute_difference_in_changes_between_members_as_percent_of_their_mean_size": 18.6}}}, {"quantity": "a typical top over the free gas, in eV", "methods_and_checks": ["Plane-wave PAW DFT in VASP 6.6.1, at Γ, in periodic amorphous cells with no surface, which a learned potential quenched or annealed and DFT relaxed. The learned potential PET-MAD searched the bonds, and r²SCAN+rVV10 repeated a few. The other methods are single points at its structures. A molecule H–Y splits across a bond M–X, to give M–Y and X–H. It reacts, with no second one to help it, and energies have no zero-point term. A top is a path's highest saddle, and its barrier counts from the lowest minimum found before it, inside the film. A lowest value is among the few bonds that DFT repeated, and a typical one is a mean over about three near the potential's median. Energies over the free gas include the strain of making room in a cell of fixed volume, which a surface would spare, and which can outweigh the bonds' own energies in a dense film or for a large molecule. At a metal, Y usually ends among several cations, of which M is only one and needn't be the nearest, so a film's different bonds can give much the same products. In a silicate X may have no second Si, so that the reaction there cuts no bridge between two Si. These reactions missed our thin check against measurements: the lowest energies of reaction were about 1.1 eV (530%) too low, the measured ones lay between our lowest and typical ones, and one of three orders was wrong. In small molecules all four functionals put such tops about 0.2 eV (15%) under CCSD(T)'s, so their agreement doesn't bound the error. A typical value is also unsure by about 0.2 eV (11 to 27%), from the choice of bonds. In films with a metal, a harder search moved values by up to 0.4 eV (about half their size), and a large molecule's typical ones by far more."], "members": [{"member": "Si–F", "note": "It's over 3 bonds.", "r²SCAN+rVV10": 1.55, "r²SCAN": 1.83, "rev-vdW-DF2": 1.51, "PBE0-D3(BJ)": 1.65}, {"member": "Si–O", "note": "It's over 3 bonds. M and X stay bonded at 1 of them.", "r²SCAN+rVV10": 1.62, "r²SCAN": 1.91, "rev-vdW-DF2": 1.59, "PBE0-D3(BJ)": 1.72}], "agreement": {"margin": 0.1, "all methods": {"on_each_member's_sign": {"agree": 2, "disagree": 0}, "on_each_pair's_order": {"agree": 0, "disagree": 0, "too_close_to_tell": 1}}, "r²SCAN against r²SCAN+rVV10": {"on_each_member's_sign": {"agree": 2, "disagree": 0}, "on_each_pair's_order": {"agree": 0, "disagree": 0, "too_close_to_tell": 1}, "mean_difference": 0.285, "mean_absolute_difference_as_percent_of_the_mean_size": 18.0, "mean_absolute_difference_in_changes_between_members_as_percent_of_their_mean_size": null}, "rev-vdW-DF2 against r²SCAN+rVV10": {"on_each_member's_sign": {"agree": 2, "disagree": 0}, "on_each_pair's_order": {"agree": 0, "disagree": 0, "too_close_to_tell": 1}, "mean_difference": -0.035, "mean_absolute_difference_as_percent_of_the_mean_size": 2.2, "mean_absolute_difference_in_changes_between_members_as_percent_of_their_mean_size": null}, "PBE0-D3(BJ) against r²SCAN+rVV10": {"on_each_member's_sign": {"agree": 2, "disagree": 0}, "on_each_pair's_order": {"agree": 0, "disagree": 0, "too_close_to_tell": 1}, "mean_difference": 0.1, "mean_absolute_difference_as_percent_of_the_mean_size": 6.3, "mean_absolute_difference_in_changes_between_members_as_percent_of_their_mean_size": null}}}, {"quantity": "a typical barrier, in eV", "methods_and_checks": ["Plane-wave PAW DFT in VASP 6.6.1, at Γ, in periodic amorphous cells with no surface, which a learned potential quenched or annealed and DFT relaxed. The learned potential PET-MAD searched the bonds, and r²SCAN+rVV10 repeated a few. The other methods are single points at its structures. A molecule H–Y splits across a bond M–X, to give M–Y and X–H. It reacts, with no second one to help it, and energies have no zero-point term. A top is a path's highest saddle, and its barrier counts from the lowest minimum found before it, inside the film. A lowest value is among the few bonds that DFT repeated, and a typical one is a mean over about three near the potential's median. Energies over the free gas include the strain of making room in a cell of fixed volume, which a surface would spare, and which can outweigh the bonds' own energies in a dense film or for a large molecule. At a metal, Y usually ends among several cations, of which M is only one and needn't be the nearest, so a film's different bonds can give much the same products. In a silicate X may have no second Si, so that the reaction there cuts no bridge between two Si. These reactions missed our thin check against measurements: the lowest energies of reaction were about 1.1 eV (530%) too low, the measured ones lay between our lowest and typical ones, and one of three orders was wrong. In small molecules all four functionals put such tops about 0.2 eV (15%) under CCSD(T)'s, so their agreement doesn't bound the error. A typical value is also unsure by about 0.2 eV (11 to 27%), from the choice of bonds. In films with a metal, a harder search moved values by up to 0.4 eV (about half their size), and a large molecule's typical ones by far more."], "members": [{"member": "Si–F", "note": "It's over 3 bonds.", "r²SCAN+rVV10": 1.92, "r²SCAN": 1.96, "rev-vdW-DF2": 1.83, "PBE0-D3(BJ)": 1.99}, {"member": "Si–O", "note": "It's over 3 bonds. M and X stay bonded at 1 of them.", "r²SCAN+rVV10": 1.61, "r²SCAN": 1.63, "rev-vdW-DF2": 1.51, "PBE0-D3(BJ)": 1.64}], "agreement": {"margin": 0.1, "all methods": {"on_each_member's_sign": {"agree": 2, "disagree": 0}, "on_each_pair's_order": {"agree": 1, "disagree": 0}}, "r²SCAN against r²SCAN+rVV10": {"on_each_member's_sign": {"agree": 2, "disagree": 0}, "on_each_pair's_order": {"agree": 1, "disagree": 0}, "mean_difference": 0.03, "mean_absolute_difference_as_percent_of_the_mean_size": 1.7, "mean_absolute_difference_in_changes_between_members_as_percent_of_their_mean_size": 6.5}, "rev-vdW-DF2 against r²SCAN+rVV10": {"on_each_member's_sign": {"agree": 2, "disagree": 0}, "on_each_pair's_order": {"agree": 1, "disagree": 0}, "mean_difference": -0.095, "mean_absolute_difference_as_percent_of_the_mean_size": 5.4, "mean_absolute_difference_in_changes_between_members_as_percent_of_their_mean_size": 3.2}, "PBE0-D3(BJ) against r²SCAN+rVV10": {"on_each_member's_sign": {"agree": 2, "disagree": 0}, "on_each_pair's_order": {"agree": 1, "disagree": 0}, "mean_difference": 0.05, "mean_absolute_difference_as_percent_of_the_mean_size": 2.8, "mean_absolute_difference_in_changes_between_members_as_percent_of_their_mean_size": 12.9}}}, {"quantity": "a typical energy of reaction, in eV", "methods_and_checks": ["Plane-wave PAW DFT in VASP 6.6.1, at Γ, in periodic amorphous cells with no surface, which a learned potential quenched or annealed and DFT relaxed. The learned potential PET-MAD searched the bonds, and r²SCAN+rVV10 repeated a few. The other methods are single points at its structures. A molecule H–Y splits across a bond M–X, to give M–Y and X–H. It reacts, with no second one to help it, and energies have no zero-point term. A top is a path's highest saddle, and its barrier counts from the lowest minimum found before it, inside the film. A lowest value is among the few bonds that DFT repeated, and a typical one is a mean over about three near the potential's median. Energies over the free gas include the strain of making room in a cell of fixed volume, which a surface would spare, and which can outweigh the bonds' own energies in a dense film or for a large molecule. At a metal, Y usually ends among several cations, of which M is only one and needn't be the nearest, so a film's different bonds can give much the same products. In a silicate X may have no second Si, so that the reaction there cuts no bridge between two Si. These reactions missed our thin check against measurements: the lowest energies of reaction were about 1.1 eV (530%) too low, the measured ones lay between our lowest and typical ones, and one of three orders was wrong. In small molecules all four functionals put such tops about 0.2 eV (15%) under CCSD(T)'s, so their agreement doesn't bound the error. A typical value is also unsure by about 0.2 eV (11 to 27%), from the choice of bonds. In films with a metal, a harder search moved values by up to 0.4 eV (about half their size), and a large molecule's typical ones by far more."], "members": [{"member": "Si–F", "note": "It's over 3 bonds.", "r²SCAN+rVV10": 0.63, "r²SCAN": 0.76, "rev-vdW-DF2": 0.58, "PBE0-D3(BJ)": 0.52}, {"member": "Si–O", "note": "It's over 3 bonds. M and X stay bonded at 1 of them.", "r²SCAN+rVV10": 0.91, "r²SCAN": 1.19, "rev-vdW-DF2": 0.87, "PBE0-D3(BJ)": 0.96}], "agreement": {"margin": 0.1, "all methods": {"on_each_member's_sign": {"agree": 2, "disagree": 0}, "on_each_pair's_order": {"agree": 1, "disagree": 0}}, "r²SCAN against r²SCAN+rVV10": {"on_each_member's_sign": {"agree": 2, "disagree": 0}, "on_each_pair's_order": {"agree": 1, "disagree": 0}, "mean_difference": 0.205, "mean_absolute_difference_as_percent_of_the_mean_size": 26.6, "mean_absolute_difference_in_changes_between_members_as_percent_of_their_mean_size": 53.6}, "rev-vdW-DF2 against r²SCAN+rVV10": {"on_each_member's_sign": {"agree": 2, "disagree": 0}, "on_each_pair's_order": {"agree": 1, "disagree": 0}, "mean_difference": -0.045, "mean_absolute_difference_as_percent_of_the_mean_size": 5.8, "mean_absolute_difference_in_changes_between_members_as_percent_of_their_mean_size": 3.6}, "PBE0-D3(BJ) against r²SCAN+rVV10": {"on_each_member's_sign": {"agree": 2, "disagree": 0}, "on_each_pair's_order": {"agree": 1, "disagree": 0}, "mean_difference": -0.03, "mean_absolute_difference_as_percent_of_the_mean_size": 10.4, "mean_absolute_difference_in_changes_between_members_as_percent_of_their_mean_size": 57.1}}}]}